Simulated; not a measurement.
{"formula": "Li2Si3O7", "space_group": "Pbcm", "property": "phonon spectrum", "method": {"name": "harmonic phonons by finite displacements in r²SCAN", "program": "The DFT code for the forces and phonopy 4.13 for the interpolation, with our own scripts for the force constants and sums", "known_error": "In our tests of r²SCAN on insulators without moments, the highest optical frequency at Γ, without any longitudinal shift, was typically 1.3% from the measured one (91 crystals) and the entropy at 298 K 1.2% (62), with nine in ten within about 6 and 4%, but one soft polar mode was 30% too low."}, "notes": ["The force constants are from frozen waves at 12 distinct wavevectors, on a superlattice that is at least 11 Å across.", "The LO–TO splitting is from Born charges and ε∞ found by perturbation theory with r²SCAN.", "The optical frequencies at Γ are without the shift of the longitudinal modes.", "The sums over the modes are given whether or not the crystal survives to each temperature, and leave out anharmonicity and thermal expansion.", "An instability between the calculated wavevectors could be missed, as could a weak one to a uniform strain.", "The Debye temperature is that of a Debye spectrum with the same mean frequency, and can lie far from the usual one, which rests on the sound waves.", "The dispersion's lines are in the reciprocal axes of the conventional cell, and run from Γ up to the wave that doubles the primitive cell. A point with * is interpolated, which is least sure for the lowest branches, and can make a real mode imaginary. At ζ = 0 the longitudinal modes have their shift for that direction. Only the lowest and the highest modes are listed, and … stands for the rest.", "Wavevectors q are in the reciprocal axes of the conventional cell.", "The remaining notes are on the crystal's structure and ground state.", "The gap in r²SCAN is typically 20 to 30% too narrow, by our tests."], "caution": "Some of these results are doubtful; see the notes after them.", "structure": {"cell": {"a": 5.977, "b": 4.87, "c": 19.673}, "sites": [["Li", "8e", 0.1446, 0.0595, 0.0438], ["Si", "4d", 0.1514, 0.5824, 0.25], ["Si", "8e", 0.3536, 0.5546, 0.1039], ["O", "4d", 0.0758, 0.9011, 0.25], ["O", "8e", 0.1602, 0.0458, 0.5552], ["O", "8e", 0.2995, 0.5154, 0.1839], ["O", "8e", 0.4121, 0.6186, 0.5899]], "relaxed_in": "r²SCAN", "starting_structure": "a measured one from the Crystallography Open Database"}, "values": {"has_imaginary_modes": null, "highest_frequency_cm-1": 1265, "optical_frequencies_at_gamma_cm-1": [58, 65, 69, 71, 76, 78, 113, 115, 116, 118, 128, 133, 145, 151, 153, 157, 168, 183, 183, 192, 202, 216, 217, 225, 234, 246, 250, 259, 261, 275, 280, 286, 291, 308, 316, 330, 330, 334, 338, 340, 353, 357, 358, 360, 363, 363, 368, 371, 374, 375, 385, 386, 391, 394, 395, 397, 403, 409, 412, 421, 424, 424, 424, 426, 427, 432, 434, 440, 448, 449, 455, 455, 462, 464, 464, 465, 473, 477, 481, 486, 491, 493, 494, 497, 504, 515, 524, 547, 548, 554, 555, 567, 567, 584, 588, 588, 592, 643, 651, 652, 660, 709, 709, 762, 764, 766, 769, 790, 791, 792, 800, 803, 804, 928, 928, 928, 928, 976, 977, 978, 978, 1027, 1027, 1030, 1031, 1057, 1057, 1057, 1084, 1098, 1100, 1107, 1108, 1117, 1118, 1153, 1153, 1164, 1232, 1232, 1264], "highest_longitudinal_frequency_at_gamma_cm-1": 1265, "frequencies_at_zone_boundary_cm-1": {"q = (1/2, 0, 0)": [21, 69, 76, 77, 80, 84, 84, 91, 106, 118, 124, 127, 127, 152, 153, 154, 162, 165, 170, 190, 198, 205, 206, 218, 225, 227, 230, 235, 249, 252, 259, 263, 270, 273, 283, 288, 292, 295, 297, 300, 320, 328, 343, 348, 350, 354, 358, 360, 360, 362, 368, 373, 383, 385, 386, 387, 387, 395, 395, 398, 400, 402, 406, 407, 417, 418, 418, 428, 432, 437, 442, 450, 456, 458, 465, 465, 466, 468, 483, 484, 486, 490, 492, 493, 498, 504, 507, 510, 511, 514, 529, 541, 554, 564, 568, 575, 576, 580, 591, 594, 600, 605, 723, 725, 732, 747, 748, 749, 772, 775, 776, 777, 781, 798, 798, 798, 928, 928, 928, 928, 981, 981, 994, 994, 1031, 1044, 1055, 1057, 1057, 1059, 1060, 1064, 1077, 1126, 1133, 1144, 1151, 1164, 1171, 1172, 1172, 1173, 1201, 1204], "q = (0, 0, 1/2)": [31, 31, 37, 37, 62, 62, 88, 88, 90, 90, 106, 106, 125, 125, 142, 142, 145, 145, 154, 154, 192, 192, 205, 205, 222, 222, 228, 228, 243, 243, 257, 257, 280, 280, 284, 284, 311, 311, 336, 336, 338, 338, 342, 342, 355, 355, 363, 363, 366, 366, 372, 372, 385, 385, 387, 387, 393, 393, 400, 400, 414, 414, 421, 421, 425, 425, 430, 430, 436, 436, 447, 447, 450, 450, 463, 463, 465, 465, 465, 465, 484, 484, 493, 493, 496, 496, 509, 509, 523, 523, 547, 547, 554, 554, 567, 567, 588, 588, 602, 602, 652, 652, 653, 653, 709, 709, 762, 762, 768, 768, 791, 791, 799, 799, 804, 804, 928, 928, 928, 928, 976, 976, 978, 978, 1027, 1027, 1030, 1030, 1057, 1057, 1085, 1085, 1099, 1099, 1108, 1108, 1118, 1118, 1153, 1153, 1232, 1232, 1264, 1264], "q = (1/2, 0, 1/2)": [62, 62, 75, 75, 77, 77, 86, 86, 112, 112, 122, 122, 138, 138, 155, 155, 158, 158, 185, 185, 213, 213, 213, 213, 220, 220, 227, 227, 255, 255, 257, 257, 275, 275, 280, 280, 295, 295, 297, 297, 329, 329, 347, 347, 350, 350, 353, 353, 363, 363, 371, 371, 384, 384, 386, 386, 392, 392, 395, 395, 405, 405, 409, 409, 411, 411, 427, 427, 434, 434, 447, 447, 453, 453, 466, 466, 469, 469, 485, 485, 492, 492, 492, 492, 496, 496, 508, 508, 522, 522, 523, 523, 566, 566, 572, 572, 576, 576, 592, 592, 602, 602, 724, 724, 738, 738, 747, 747, 773, 773, 780, 780, 790, 790, 798, 798, 928, 928, 928, 928, 981, 981, 994, 994, 1036, 1036, 1056, 1056, 1057, 1057, 1062, 1062, 1096, 1096, 1147, 1147, 1160, 1160, 1169, 1169, 1172, 1172, 1203, 1203], "q = (0, 1/2, 0)": [67, 67, 88, 88, 101, 101, 106, 106, 127, 127, 138, 138, 168, 168, 176, 176, 183, 183, 196, 196, 208, 208, 214, 214, 221, 221, 230, 230, 236, 236, 248, 248, 269, 269, 275, 275, 284, 284, 307, 307, 323, 323, 335, 335, 349, 349, 354, 354, 360, 360, 362, 362, 372, 372, 385, 385, 400, 400, 401, 401, 403, 403, 411, 411, 423, 423, 425, 425, 430, 430, 441, 441, 443, 443, 447, 447, 452, 452, 455, 455, 475, 475, 487, 487, 498, 498, 499, 499, 548, 548, 553, 553, 566, 566, 578, 578, 603, 603, 608, 608, 671, 671, 676, 676, 722, 722, 727, 727, 784, 784, 797, 797, 811, 811, 818, 818, 973, 973, 979, 979, 982, 982, 991, 991, 1041, 1041, 1044, 1044, 1066, 1066, 1069, 1069, 1107, 1107, 1115, 1115, 1133, 1133, 1148, 1148, 1187, 1187, 1189, 1189], "q = (1/2, 1/2, 0)": [79, 79, 86, 86, 104, 104, 104, 104, 120, 120, 146, 146, 153, 153, 169, 169, 183, 183, 188, 188, 204, 204, 218, 218, 250, 250, 251, 251, 259, 259, 272, 272, 282, 282, 288, 288, 298, 298, 304, 304, 328, 328, 333, 333, 343, 343, 348, 348, 353, 353, 358, 358, 369, 369, 374, 374, 379, 379, 382, 382, 391, 391, 401, 401, 415, 415, 427, 427, 434, 434, 443, 443, 445, 445, 455, 455, 458, 458, 461, 461, 495, 495, 499, 499, 504, 504, 505, 505, 508, 508, 538, 538, 545, 545, 565, 565, 590, 590, 603, 603, 669, 669, 670, 670, 730, 730, 738, 738, 789, 789, 802, 802, 820, 820, 824, 824, 974, 974, 976, 976, 984, 984, 986, 986, 1045, 1045, 1046, 1046, 1077, 1077, 1079, 1079, 1102, 1102, 1105, 1105, 1133, 1133, 1137, 1137, 1183, 1183, 1184, 1184], "q = (0, 1/2, 1/2)": [82, 82, 82, 82, 99, 99, 99, 99, 131, 131, 131, 131, 179, 179, 179, 179, 188, 188, 188, 188, 204, 204, 204, 204, 230, 230, 230, 230, 244, 244, 244, 244, 270, 270, 270, 270, 296, 296, 296, 296, 329, 329, 329, 329, 350, 350, 350, 350, 365, 365, 365, 365, 375, 375, 375, 375, 400, 400, 400, 400, 409, 409, 409, 409, 424, 424, 424, 424, 433, 433, 433, 433, 447, 447, 447, 447, 453, 453, 453, 453, 482, 482, 482, 482, 499, 499, 499, 499, 550, 550, 550, 550, 572, 572, 572, 572, 606, 606, 606, 606, 674, 674, 674, 674, 724, 724, 724, 724, 790, 790, 790, 790, 816, 816, 816, 816, 975, 975, 975, 975, 988, 988, 988, 988, 1043, 1043, 1043, 1043, 1068, 1068, 1068, 1068, 1110, 1110, 1110, 1110, 1142, 1142, 1142, 1142, 1188, 1188, 1188, 1188], "q = (1/2, 1/2, 1/2)": [83, 83, 83, 83, 109, 109, 109, 109, 123, 123, 123, 123, 161, 161, 161, 161, 188, 188, 188, 188, 214, 214, 214, 214, 250, 250, 250, 250, 263, 263, 263, 263, 289, 289, 289, 289, 299, 299, 299, 299, 333, 333, 333, 333, 346, 346, 346, 346, 352, 352, 352, 352, 374, 374, 374, 374, 378, 378, 378, 378, 397, 397, 397, 397, 421, 421, 421, 421, 440, 440, 440, 440, 451, 451, 451, 451, 459, 459, 459, 459, 496, 496, 496, 496, 504, 504, 504, 504, 522, 522, 522, 522, 557, 557, 557, 557, 598, 598, 598, 598, 670, 670, 670, 670, 734, 734, 734, 734, 796, 796, 796, 796, 822, 822, 822, 822, 975, 975, 975, 975, 985, 985, 985, 985, 1046, 1046, 1046, 1046, 1078, 1078, 1078, 1078, 1104, 1104, 1104, 1104, 1135, 1135, 1135, 1135, 1184, 1184, 1184, 1184]}, "dispersion_cm-1": {"(ζ, 0, 0)": {"ζ = 0": [0, 0, 0, 58, 65, 69, 71, 76, 78, 113, 115, 116, 118, 128, 133, 145, 151, "…", 1164, 1176, 1232, 1232, 1264], "ζ = 1/4*": [37, 47, 64, 71, 72, 84, 85, 87, 96, 104, 116, 117, 125, 129, 136, "…", 1161, 1171, 1218, 1220, 1221], "ζ = 1/2": [21, 69, 76, 77, 80, 84, 85, 91, 106, 118, 124, 127, 127, 152, 153, "…", 1172, 1172, 1173, 1201, 1204]}, "(0, ζ, 0)": {"ζ = 0": [0, 0, 0, 58, 65, 69, 71, 76, 78, 113, 115, 116, 118, 128, 133, 145, 151, "…", 1153, 1164, 1232, 1234, 1264], "ζ = 1/4": [51, 74, 78, 81, 90, 95, 97, 98, 102, 111, 133, 134, 145, 146, 151, "…", 1161, 1162, 1204, 1217, 1220], "ζ = 1/2": [67, 67, 88, 88, 101, 101, 106, 106, 127, 127, 138, 138, 169, 169, 176, 176, 183, 183, 196, 196, 208, 208, 214, 214, 221, 221, 230, 230, 236, 236, "…", 1115, 1115, 1133, 1133, 1148, 1148, 1187, 1187, 1189, 1189]}, "(0, 0, ζ)": {"ζ = 0": [0, 0, 0, 58, 65, 69, 71, 76, 78, 114, 115, 116, 118, 128, 133, 145, 151, "…", 1153, 1232, 1232, 1264, 1265], "ζ = 1/4*": [16, 19, 33, 49, 54, 70, 77, 82, 85, 105, 111, 112, 116, 132, 138, "…", 1153, 1232, 1232, 1264, 1265], "ζ = 1/2": [31, 31, 37, 37, 62, 62, 88, 88, 90, 90, 106, 106, 125, 125, 142, 142, 145, 145, 154, 154, 192, 192, 205, 205, 222, 222, 228, 228, 243, 243, "…", 1108, 1108, 1118, 1118, 1153, 1153, 1232, 1232, 1265, 1265]}}, "density_of_states": {"bin_width_cm-1": 100, "percent_of_modes": [5, 10, 12, 15, 17, 9, 4, 6, 2, 6, 6, 6, 1]}, "mean_frequency_cm-1": 530, "mean_frequency_by_element_cm-1": {"Li": 431, "Si": 602, "O": 527}, "debye_temperature_of_the_mean_frequency_K": 1016, "widest_gap_cm-1": 99, "branch_groups": [{"branches": 116, "range_cm-1": [0, 829], "kinetic_energy_percent": {"O": 55, "Si": 25, "Li": 21}}, {"branches": 8, "range_cm-1": [928, 996], "kinetic_energy_percent": {"O": 79, "Si": 21}}, {"branches": 20, "range_cm-1": [1026, 1265], "kinetic_energy_percent": {"O": 71, "Si": 29}}], "zero_point_energy_meV_per_atom": 98.5, "vibrational_free_energy_meV_per_atom": {"50 K": 98, "100 K": 98, "200 K": 92, "298 K": 81, "600 K": 17, "1000 K": -118}, "vibrational_entropy_J_per_K_mol_atoms": {"50 K": 0.7, "100 K": 2.8, "200 K": 8.2, "298 K": 13.5, "600 K": 26.5, "1000 K": 37.9}, "isochoric_heat_capacity_J_per_K_mol_atoms": {"50 K": 1.6, "100 K": 4.8, "200 K": 11.2, "298 K": 15.4, "600 K": 21.2, "1000 K": 23.4}, "isochoric_specific_heat_at_298_K_J_per_g_K": 0.877, "mean_on_site_force_constant_N_per_m": {"Li": 81, "Si": 778, "O": 377}, "rms_displacement_along_one_axis_at_298_K_Å": null, "rms_displacement_along_one_axis_at_0_K_Å": null, "rms_displacement_by_axis_at_298_K_Å": null}, "ground_state": {"method": "r²SCAN", "program": "dft", "energy_above_hull_meV_per_atom": 1, "magnetic_order": "none"}, "notes_on_the_results": {"notes": ["The zone's boundary is listed only where a wave doubles the cell. The softest mode there has 78% of its kinetic energy on O and 16% on Si. O moves furthest.", "A mode at Γ or on the zone's boundary is too soft, beside the calculation's noise, to be sure of its frequency or that it's real, so the displacements are unsettled and may be far off, and the sums at 50 to 200 K are less sure than the rest."]}, "run_times": {"this_property": ["r²SCAN single point, 245 runs: from 13 s (48 atoms, 32 k-points) to 2.6 min (192 atoms, 8 k-points) on 16 vCPUs, summing to 3.0 h.", "r²SCAN DFPT permittivity and Born charges with their ground state (48 atoms, 16 k-points, further k-points of its own for the field's response): 26 s on 16 vCPUs (AMD EPYC).", "phonopy, phonon spectrum and thermal properties from given force constants (48 atoms): 16 s on 4 vCPUs (AMD EPYC).", "phonopy, phonon density of states from given force constants (48 atoms): 5 s on 4 vCPUs (AMD EPYC).", "phonopy, phonon dispersion from given force constants (48 atoms): 4 s on 4 vCPUs (AMD EPYC).", "Together these used 49 vCPU-hours."]}}